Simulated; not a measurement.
{"formula": "La3Cu4Sn2Ge2", "space_group": "Immm", "property": "plasma frequency and Fermi velocity", "method": {"name": "r²SCAN", "program": "The DFT code and BoltzTraP2 26.3.1", "known_error": "In our tests on 28 metals, its plasma frequencies missed the measured ones by 13% in the median and were mostly too high, most of all in the magnets Fe and FeSn, at 1.7 and 2.6 times the measured."}, "notes": ["BoltzTraP2 interpolated the bands from 1173 irreducible k-points. The sums over the Fermi surface are at 300 K, without spin–orbit coupling. The plasma frequency is Drude's, unscreened. All electrons are taken to have one mean free path λ, which isn't calculated. Correlations that make electrons heavier are left out."], "values": {"plasma_frequency_eV": 2.66, "rms_fermi_velocity_1e5_m_per_s": 4.8, "resistivity_times_mean_free_path_1e-16_ohm_m2": 35.4, "lowest_plasma_frequency_eV": 2.17, "highest_plasma_frequency_eV": 3.42, "resistivity_times_mean_free_path_along_best_axis_1e-16_ohm_m2": 22.7, "resistivity_times_mean_free_path_along_worst_axis_1e-16_ohm_m2": 51.0}, "structure": {"cell": {"a": 4.551, "b": 6.839, "c": 14.97}, "sites": [["La", "2a", 0, 0, 0], ["La", "4j", 0.5, 0, 0.3694], ["Cu", "8l", 0, 0.3182, 0.344], ["Sn", "4i", 0, 0, 0.2172], ["Ge", "4h", 0, 0.185, 0.5]], "relaxed_in": "r²SCAN", "starting_structure": "a calculated one from the Open Quantum Materials Database"}, "ground_state": {"method": "r²SCAN", "program": "dft", "energy_above_hull_meV_per_atom": 0, "magnetic_order": "none"}, "notes_on_the_results": {"notes": ["The plasma frequency is 3.42 eV along a, 2.20 along c and 2.17 along b, with a root mean square of 2.66. On their own k-mesh, these sums have 0.25 states per eV and atom at the Fermi level.", "The resistivity times λ is 22.7 × 10⁻¹⁶ Ω m² along a, 47.6 along b and 51.0 along c, with a harmonic mean of 35.4."]}, "run_times": {"this_property": ["r²SCAN single point with band energies, 7 runs (11 atoms, 192 k-points): from 12 s (bands at 65 k-points) to 64 s (bands at 1,173 k-points) on 16 vCPUs (AMD EPYC), summing to 3.4 min.", "BoltzTraP2, band interpolation and Boltzmann transport, 4 runs (11 atoms, 5 bands): from 2 s (65 irreducible k-points) to 8 s (1,173 irreducible k-points) on 4 vCPUs (AMD EPYC), summing to 17 s.", "Together these used 56 vCPU-minutes."]}}